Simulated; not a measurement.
{"formula": "Ba2Si3O8", "space_group": "P2_1", "property": "point defect", "of": {"defect": "Al on Si's site", "site": ["Si", "2a", 0.4715, 0.5256, 0.812]}, "method": {"name": "HSE06 supercell at one k-point, with the atoms relaxed from where r²SCAN left them after a search in PBEsol, and corrected for its size, with r²SCAN's changes of energy in a larger supercell of 208 atoms", "program": "VASP 6.6.1, with our DFT code for the band gap and the permittivities, and pydefect 0.10.1 for the correction", "known_error": "Only two deep acceptors' levels were checked, which were 0.06 and 0.13 eV deeper than measured; those tests had no larger supercell and no relaxation in the hybrid."}, "notes": ["Only the nearest neighbours are listed, so longer bonds may be left out. An element's sites are numbered in the order in which the structure lists them.", "The remaining notes are on the crystal's structure and ground state.", "The gap in r²SCAN is typically 20 to 30% too narrow, by our tests."], "caution": "Some of these results are doubtful; see the notes after them.", "values": {"host_band_gap_eV": 6.29, "stable_charges": [0, -1], "transition_levels": [{"charges": "0/-1", "above_valence_band_eV": 1.2, "below_conduction_band_eV": 5.09}], "capture_of_a_carrier": {"charge_before": 0, "captures": "electron", "zero_phonon_line_eV": 5.09, "relaxation_energy_eV": 1.56, "mean_phonon_energy_meV": 61, "huang_rhys_factor": 25.6, "classical_barrier_to_nonradiative_capture_eV": 1.99, "emission_peak_if_radiative_eV": 3.53, "emission_width_at_300_K_eV": 0.8}}, "structure": {"cell": {"a": 12.47, "b": 4.693, "c": 13.992, "beta": 93.49}, "sites": [["Ba", "2a", 0.0819, 0, 0.1107], ["Ba", "2a", 0.083, 0.9547, 0.6112], ["Ba", "2a", 0.356, 0.4678, 0.5308], ["Ba", "2a", 0.3568, 0.4554, 0.0329], ["Si", "2a", 0.1498, 0.0221, 0.3886], ["Si", "2a", 0.1506, 0.9311, 0.8884], ["Si", "2a", 0.2236, 0.4323, 0.7752], ["Si", "2a", 0.224, 0.5289, 0.2758], ["Si", "2a", 0.4715, 0.5256, 0.812], ["Si", "2a", 0.475, 0.5268, 0.3123], ["O", "2a", 0.0293, 0.9531, 0.4153], ["O", "2a", 0.0309, 0.0097, 0.9152], ["O", "2a", 0.1409, 0.6031, 0.8424], ["O", "2a", 0.1469, 0.356, 0.3475], ["O", "2a", 0.184, 0.8576, 0.2898], ["O", "2a", 0.1898, 0.1003, 0.7923], ["O", "2a", 0.213, 0.4494, 0.1659], ["O", "2a", 0.2135, 0.499, 0.6644], ["O", "2a", 0.2352, 0.9539, 0.9787], ["O", "2a", 0.2347, 0.9815, 0.4778], ["O", "2a", 0.3428, 0.49, 0.8272], ["O", "2a", 0.3457, 0.4971, 0.3253], ["O", "2a", 0.4649, 0.9468, 0.5886], ["O", "2a", 0.4657, 0.9443, 0.0901], ["O", "2a", 0.4962, 0.8587, 0.7855], ["O", "2a", 0.4986, 0.3592, 0.7136]], "relaxed_in": "r²SCAN", "starting_structure": "a calculated one from the Materials Project"}, "ground_state": {"method": "r²SCAN", "program": "our DFT code", "energy_above_hull_meV_per_atom": 0, "magnetic_order": "none"}, "notes_on_the_results": {"notes": ["Charges from +1 to −1 were calculated, in a supercell of 104 atoms whose images lie 9.4 Å apart. There, at one mean-value k-point, away from Γ, VASP relaxed 48 defect structures with PBEsol, and then, with r²SCAN, the best at each charge that the defect held. A relaxation stops, often at its first step in the second functional, once it is predicted to gain under 4 meV more in the first or 8 meV in the second, and that gain is counted. One that runs out of steps may have up to 50 meV left. The size correction (after Kumagai and Oba) uses a static permittivity of 6.8 to 10.0 by axis. Each of three sites of Si had its own search through the charges. The numbers here are for the site Si5, on which the defect costs least in r²SCAN, to within 0.05 eV, at a charge of 0. Of the six sites that Si has, only three were calculated.", "VASP then relaxed the perfect cell and three of the defect's structures in HSE06, on the same lattice. The perfect cell's atoms moved by up to 0.02 Å, which gained 0.03 eV, and the defect's structures were given the same moves beforehand. The valence-band top is the perfect cell's highest level, moved by r²SCAN's step from its k-point to the true top. The gap of 6.29 eV is HSE06's by our DFT code on r²SCAN's structure, plus the 0.01 eV by which relaxing widened it at the cell's k-point.", "With r²SCAN, VASP also relaxed the states that are stable or nearly so in a larger supercell, of 208 atoms whose images lie 15.6 Å apart, and corrected them likewise. That changed their energies by −0.03 eV at 0 and −0.02 eV at −1. HSE06 wasn't run in that cell, and its energies at those charges are given the same changes.", "As the Fermi level rises through the gap, the defect's charge goes from 0 to −1. (0/−1) lies 1.20 eV above the valence-band top and 5.09 eV below the conduction-band bottom. No positive state was found to be stable in the gap (though the crossing (+1/0) lies only 0.02 eV inside the valence band).", "Counting from the valence-band top, the study from r²SCAN's energies, in HSE06's gap of 6.28 eV on r²SCAN's structure, has (0/−1) at 1.23 eV.", "At a charge of −1, it has 4 O at 1.71 to 1.75 Å, where Si had 4 O at 1.58 to 1.64 Å. At a charge of 0, with one unpaired electron and 90% of the atoms' spin on one O, it has 4 O at 1.72 to 1.81 Å, where Si had 4 O at 1.58 to 1.64 Å.", "At a charge of +1 it can rearrange, but the best such structure that was found misses being stable by 0.02 eV where it comes nearest: it has 5 O at 1.71 to 1.94 Å, where Si had 4 O at 1.58 to 1.64 Å, and lies 0.8 Å off the site, and one O atom has moved 1.6 Å off its site.", "The defect's own relaxation in HSE06 gained 0.39 eV at +1, 0.09 eV at 0 and 0.02 eV at −1.", "At a charge of 0 the defect can capture an electron from the conduction-band bottom, which frees 5.09 eV. The atoms then move, by 4.9 amu^½ Å in mass-weighted distance, and give 1.56 eV to phonons, so the emission peaks at 3.53 eV. Of that relaxation, 0.40 eV is the correction for the cell's size, mostly for the ions' polarisation beyond it. The motion and its forces are only those within the cell. By the forces that set off that motion, the phonons' mean energy is 61 meV, and so the Huang–Rhys factor is 26. That makes the band 0.73 eV wide at half its height in the cold, and 0.80 eV at 300 K. The two states' parabolas cross 2.0 eV up, which is the classical barrier to capture without light. Any error in HSE06's gap passes into these energies. Stiff modes rule the phonons' mean energy, so the Huang–Rhys factor is a lower bound. In our one test, HSE06 put the emission of C in GaN 0.6 eV too low.", "At a charge of +1 at least one starting structure didn't settle, or rearranged the whole cell, and is left out.", "The levels on the other sites are only for information, and are from r²SCAN's energies in the first supercell, counted from HSE06's valence-band top. On Si3 it costs 0.12 eV more in mid-gap, and has (0/−1) at 1.24 eV, though not all of that is settled. On Si1 it costs 0.68 eV more in mid-gap, and has (+1/0) at 0.73 eV; (0/−1) at 1.75 eV.", "HSE06 often makes so wide a gap too narrow, by a few tenths of an eV or, in the widest, by over 2 eV, so levels may lie further from one edge or both than is given, and one just inside the true gap may be missed."]}, "run_times": {"this_property": ["Our DFT code, r²SCAN single point (52 atoms, 12 k-points): 16 s on 16 vCPUs (AMD EPYC).", "Our DFT code, HSE06 single point with band energies (52 atoms, 6 k-points, bands at 6 k-points): 6.8 min on 32 vCPUs (AMD EPYC).", "Our DFT code, r²SCAN single point with band energies (52 atoms, 30 k-points, bands at 4 k-points): 24 s on 16 vCPUs (AMD EPYC).", "Our DFT code, r²SCAN DFPT Γ-point phonons, permittivity and Born charges with their ground state (52 atoms, 12 k-points, further k-points of its own for the field's response): 7.2 min on 16 vCPUs (AMD EPYC).", "pydefect, finite-size charge corrections, 49 runs: 2 to 4 s each on 4 vCPUs, summing to 2.2 min.", "Its runs, timed or not, include those on the perfect crystal, and the semilocal search for the defect's structures."]}}